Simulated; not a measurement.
{"formula": "La2CuZn16", "space_group": "R3m", "property": "optical response and colour of a metal", "method": {"name": "r²SCAN", "program": "dft", "known_error": "In our tests on 21 metals, its reflectance near 633 nm missed the measured one by 4 percentage points in the median, but by 19 to 28 in copper, TiN and AuAl₂, and in an earlier test by 38 in VN."}, "notes": ["The spectrum is that of independent particles, without local fields or spin–orbit coupling. The free electrons' damping isn't calculated, but taken as 0.1 eV. The transitions between bands are smeared by 0.1 eV, and their lifetimes, which would smooth peaks and dips, are left out.", "A reflectance is a flat surface's at normal incidence, and the colour is that of its mirror reflection in daylight. They and ε are means over polarisations. The film is free-standing and has that mean ε, and the sunlight is AM1.5G. The sphere is far smaller than the wavelength, and a value for a range is a mean over photon energy.", "r²SCAN misplaces the f levels of La, so the transitions from or to them are unreliable.", "The lowest plasmon is taken as the first energy at which ε₁ rises through zero with an ε₂ under 2, or under 5 if that zero is sharp. The strongest peak of energy loss can lie far higher. Over 8 eV ε₁ often grazes zero, so the plasmon can be many eV wide, and another zero could have counted. Its energy hasn't been tested against measurement."], "structure": {"cell": {"a": 8.981, "c": 13.179}, "sites": [["La", "3a", 0, 0, 0], ["La", "3a", 0, 0, 0.3256], ["Cu", "3a", 0, 0, 0.5643], ["Zn", "3a", 0, 0, 0.759], ["Zn", "9b", 0.1659, 0.8341, 0.1513], ["Zn", "9b", 0.164, 0.836, 0.4952], ["Zn", "9b", 0.1688, 0.8312, 0.8403], ["Zn", "18c", 0.0479, 0.3812, 0.3282]], "relaxed_in": "r²SCAN", "starting_structure": "a guess, made by putting other elements into a known structure and scaling its cell"}, "values": {"unscreened_plasma_energy_of_free_electrons_eV": 3.73, "polarisation_of_plasmon_and_onset": "none, as they are those of the mean ε", "lowest_plasmon_eV": 12.41, "interband_onset_eV": null, "reflectance_percent": {"450 nm": 68, "550 nm": 66, "633 nm": 63, "650 nm": 63}, "permittivity_at_633_nm": {"ε1": -4.4, "ε2": 31}, "interband_ε2": {"0.5 eV": 108, "0.75 eV": 58, "1 eV": 42, "1.25 eV": 38, "1.5 eV": 33, "2 eV": 31, "3 eV": 12, "5 eV": 6.6}, "plasmonic_quality_−ε1/ε2_at_633_nm": 0.14, "colour_CIELAB": {"L*": 85, "a*": -2, "b*": -2, "C*": 2}, "sunlight_absorbed_by_an_opaque_piece_percent": 33, "daylight_through_a_10_nm_film_percent": 13, "width_of_hyperbolic_range_eV": 0.0, "absorption_of_a_small_sphere_in_water_um2_per_um3": {"400 to 700 nm": 11, "700 to 1350 nm": 4.0}, "mean_interband_ε2_from_800_to_2500_nm": 50}, "ground_state": {"method": "r²SCAN", "program": "dft", "energy_above_hull_meV_per_atom": 18, "magnetic_order": "none"}, "notes_on_the_results": {"notes": ["The free electrons' plasma energy is 3.73 eV (3.7 across c and 3.8 along c). With the transitions between bands, the lowest plasmon lies at 12.41 eV, where the mean ε₁ rises through zero and ε₂, with the free electrons' part, is 0.74.", "The mean ε₂ of the transitions between bands is already over 1 at 0.3 eV, the lowest energy that is looked at, so no onset is given. A clear window, in which it stays under 1 just above the plasmon, is looked for only where the plasmon lies under 5 eV.", "The absorption of a small sphere of it in water has no strong, clear peak between 0.5 and 5 eV, but rises to 65 μm² per μm³ by 5 eV. The sphere's plasmon needs ε₁ near −3.5 and a small ε₂.", "From 1.57 eV to 1.74 eV, ε₁ is negative for one polarisation and positive for another. But to count as hyperbolic it has to be larger in size than ε₂ in both, and no such range is 0.05 eV wide. Within that stretch it comes nearest at 1.64 eV, where ε is 0.49 + 32i across c and −9.9 + 36i along c."]}, "run_times": {"this_property": ["r²SCAN single point with independent-particle optics (19 atoms, 200 k-points, 234 bands, k·p interpolation between the k-points): 4.3 min on 4 vCPUs (Intel Xeon)."]}}